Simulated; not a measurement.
{"property": "core-level binding energies and their shifts (XPS)", "surface": "Ir(111), with a quarter layer of O in fcc hollows (2×2)", "species": "COS (carbonyl sulfide), adsorbed whole. Its S is bonded to 1 Ir of the surface; its C is bonded to 1 Ir of the surface.", "slab": "The slab was cut from the bulk crystal, with 4 atomic layers. The lowest 2 are held at the bulk's places. Here its cell has 64 Ir, 5 O, C and S in all, on 1.02 nm², which makes 0.98 of the added species per nm².", "definition": "A binding energy is the energy that takes one electron out of that atom's core shell, with the other electrons relaxed and the nuclei held, as in the main line of an X-ray photoelectron spectrum (XPS). It counts from the Fermi level. For a shift from a gas, the clean face's work function is added. A shift is this line less the other, so that a positive one is a higher binding energy. Its initial-state part is the change in the depth of the shell's Kohn–Sham level without a hole, and its final-state part is the rest, which is negative where the hole is better screened. Satellites, multiplets and vibrations are left out.", "method": "Plane-wave PAW DFT in VASP 6.6.1, in r²SCAN, RPBE and PBEsol, all on that one structure, with a cutoff of 450 eV, real-space projectors, Gaussian smearing of 0.15 eV, a shifted 3×3 mesh, and the Coulomb kernel cut off across the vacuum. The PAW files are Ir, O, C and S_GW. Each energy is the difference of two self-consistent total energies, with and without the hole (ΔSCF). The hole is spherical and has no spin, and the rest of the core is frozen. The runs have no spin. The electron goes to the Fermi level. Our own classical correction, for a charge and its mirror image with the calculated dipole, takes out the repulsion of the hole's periodic images. Charges are Bader's, from critic2, and count the hole's own. They're only a rough guide to a shift, since a hole makes its atom's basin swell, and the border between two atoms of one element moves easily. So a species' gain of Bader electrons overstates what the hole draws from the slab, most of all where its atom is bonded to the surface. A bond here is a distance within about 0.4 Å of the sum of two covalent radii.", "scale": "The calculation gives only differences, so each functional is made to match one measured line of each element, which no shift depends on: S 2p3/2 at 170.2 eV in H2S gas (as given by Jolly, 1980); C 1s at 290.84 eV in CH4 gas (as given by Wang and Chong, 2025); O 1s at 539.9 eV in H2O gas (as given by Ozaki et al., 2016); Ir 4f7/2 at 60.8 eV from the Fermi level in iridium (as given by the X-Ray Data Booklet).", "known_errors": "Our lab check was on faces of metals, clean and with atoms or small molecules. r²SCAN missed 19 measured shifts of the substrate's own top atoms by 0.07 eV on average, or 20% of their mean size (RPBE by 0.06 eV and PBEsol by 0.06 eV), and by 0.1 at most, and had the right sign in 15 of the 15 of 0.2 eV or more. It missed 34 binding energies by 0.20 eV on average, or 0.05% (RPBE by 0.26 eV and PBEsol by 0.27 eV), and by 0.7 at most. In a change of those from one species or surface to another it missed by 0.29 eV, or 23% of the changes' mean size. That met our own marks. It had no case like this one, with such a species on this sort of substrate, so these values' errors may be larger. On the molecules by which we chose the PAW files, r²SCAN's shifts differed on average from those of all-electron PySCF, whose whole core relaxes, by 0.29 eV for S (6%; 6 molecules; 0.05 eV in the final-state part alone), 0.05 eV for C (1%; 10 molecules; 0.03 eV in the final-state part alone) and 0.03 eV for O (2%; 8 molecules; 0.05 eV in the final-state part alone). No all-electron calculation has tested the frozen core of Ir. In tests on Al, Cu or Ru, a line moved by 0.02 eV on average and 0.07 at most with the holes twice as far apart, at the same coverage (6 holes, in PBEsol); by 0.01 eV on average and 0.02 at most with a finer k-mesh (6 holes, in PBEsol); by 0.04 eV on average and 0.14 at most with a cutoff of 600 eV and exact projectors (6 holes, in r²SCAN). At the top of a tall species the holes' distance moved one by 0.11 eV. No thicker slab of a metal was tested. No shift of a surface species from a free molecule was checked against measurements, and such a one also has the error of the face's vacuum level. The lines are for this coverage, and include the field of the species in the other cells. In three PBEsol tests outside metals, a quarter of the coverage moved a line by 0.14 to 0.37 eV, or 14 to 27% of the species' change to the vacuum level. A line also depends on its structure: bonds 0.02 Å shorter moved one molecule's Hf 4f by 0.22 eV.", "substrate": {"about": "Its own lines are of a hole in a supercell of 64 atoms of the bulk crystal, at the slab's calculated lattice. The scales' crystals have lattices of their own, so even a pure metal's line can differ a little from the one that sets its scale.", "binding_energy_eV": {"Ir 4f7/2": {"r²SCAN": 60.81, "RPBE": 60.81, "PBEsol": 60.81}}, "clean_face's_work_function_eV": {"r²SCAN": 5.71, "RPBE": 5.47, "PBEsol": 5.73}, "work_function_with_the_species_in_r²SCAN_eV": 6.05}, "lines": [{"line": "S 2p3/2", "atom": "S1", "which_is": "S in COS, bonded to C, and to Ir of the surface", "atoms_like_it_with_itself": 1, "bond_lengths_ang": {"C": [1.77], "surface Ir": [2.29]}, "height_over_the_clean_face's_outermost_heavy_atom_ang": 1.1, "binding_energy_eV": {"r²SCAN": 161.17, "RPBE": 161.29, "PBEsol": 161.38}, "shifts": [{"from": "free COS's S bonded to C", "eV": {"r²SCAN": -3.81, "RPBE": -3.81, "PBEsol": -3.59}, "initial-state_part_in_r²SCAN_eV": 0.37, "final-state_part_in_r²SCAN_eV": -4.18}], "in_r²SCAN": {"bader_charge_without_and_with_the_hole_e": [0.01, -0.11], "species'_gain_of_bader_electrons_with_the_hole": 0.91, "correction_for_the_hole's_images_already_included_eV": -0.01}}, {"line": "C 1s", "atom": "C2", "which_is": "C in COS, bonded to O and S, and to Ir of the surface", "atoms_like_it_with_itself": 1, "bond_lengths_ang": {"O": [1.19], "S": [1.77], "surface Ir": [2.11]}, "height_over_the_clean_face's_outermost_heavy_atom_ang": 0.9, "binding_energy_eV": {"r²SCAN": 285.57, "RPBE": 285.51, "PBEsol": 285.69}, "shifts": [{"from": "free COS's C bonded to O and S", "eV": {"r²SCAN": -4.12, "RPBE": -4.05, "PBEsol": -3.81}, "initial-state_part_in_r²SCAN_eV": -0.21, "final-state_part_in_r²SCAN_eV": -3.91}], "in_r²SCAN": {"bader_charge_without_and_with_the_hole_e": [0.87, 0.05], "species'_gain_of_bader_electrons_with_the_hole": 0.97, "correction_for_the_hole's_images_already_included_eV": -0.01}}, {"line": "O 1s", "atom": "O3", "which_is": "O in COS, bonded to C", "atoms_like_it_with_itself": 1, "bond_lengths_ang": {"C": [1.19]}, "height_over_the_clean_face's_outermost_heavy_atom_ang": 1.8, "binding_energy_eV": {"r²SCAN": 530.17, "RPBE": 530.23, "PBEsol": 530.31}, "shifts": [{"from": "free COS's O bonded to C", "eV": {"r²SCAN": -4.55, "RPBE": -4.57, "PBEsol": -4.37}, "initial-state_part_in_r²SCAN_eV": -0.98, "final-state_part_in_r²SCAN_eV": -3.57}], "in_r²SCAN": {"bader_charge_without_and_with_the_hole_e": [-1.1, -0.72], "species'_gain_of_bader_electrons_with_the_hole": 0.79, "correction_for_the_hole's_images_already_included_eV": -0.02}}, {"line": "Ir 4f7/2", "atom": "Ir4", "which_is": "surface Ir bonded to O and 9 Ir, and to C of the species", "atoms_like_it_with_itself": 1, "bond_lengths_ang": {"O": [2.07], "Ir": "2.60 to 2.92", "species C": [2.11]}, "height_over_the_clean_face's_outermost_heavy_atom_ang": -1.0, "binding_energy_eV": {"r²SCAN": 60.82, "RPBE": 60.81, "PBEsol": 60.8}, "shifts": [{"from": "the substrate's own line", "eV": {"r²SCAN": 0.01, "RPBE": 0.0, "PBEsol": -0.01}, "initial-state_part_in_r²SCAN_eV": -0.17, "final-state_part_in_r²SCAN_eV": 0.18}], "in_r²SCAN": {"bader_charge_without_and_with_the_hole_e": [0.29, 0.12], "correction_for_the_hole's_images_already_included_eV": 0.0}}, {"line": "Ir 4f7/2", "atom": "Ir5", "which_is": "surface Ir bonded to 9 Ir, and to S of the species", "atoms_like_it_with_itself": 1, "bond_lengths_ang": {"Ir": "2.71 to 2.77", "species S": [2.29]}, "height_over_the_clean_face's_outermost_heavy_atom_ang": -1.2, "binding_energy_eV": {"r²SCAN": 60.47, "RPBE": 60.48, "PBEsol": 60.49}, "shifts": [{"from": "the substrate's own line", "eV": {"r²SCAN": -0.34, "RPBE": -0.33, "PBEsol": -0.32}, "initial-state_part_in_r²SCAN_eV": -0.46, "final-state_part_in_r²SCAN_eV": 0.12}], "in_r²SCAN": {"bader_charge_without_and_with_the_hole_e": [0.03, -0.14], "correction_for_the_hole's_images_already_included_eV": 0.0}}], "agreement_of_the_functionals": {"shifts_whose_sign_they_agree_on": 4, "shifts_whose_sign_they_disagree_on": 0, "other_shifts_within_0.1_eV_of_zero_in_one_or_more": 1, "their_mean_span": "0.15 eV, or 6% of the shifts' mean size"}, "clean_face's_top_atoms'_binding_energies_in_r²SCAN_eV": ["O bonded to 3 Ir, 0.0 Å deep: 530.22", "Ir bonded to O and 9 Ir, 1.2 Å deep: 60.71", "Ir bonded to 9 Ir, 1.3 Å deep: 60.08", "Ir bonded to 12 Ir, 3.4 Å deep: 60.88"], "structure": {"about": "In Å, with z along the outward normal. The atoms with lines are numbered, and the rest of the species and the slab's nearest atoms follow.", "cell_ang": [[10.844, 0.0, 0.0], [-5.422, 9.391, 0.0], [0.0, 0.0, 20.0]], "atoms": ["S1 0.00 0.00 0.00", "C2 -1.20 -1.29 -0.13", "O3 -1.87 -1.78 0.72", "Ir4 -1.11 -2.02 -2.11", "Ir5 0.34 0.26 -2.25", "O 0.44 -2.94 -1.10", "Ir -3.70 -2.05 -2.27", "Ir -2.43 0.24 -2.29", "Ir -2.35 -4.42 -2.33", "Ir -0.97 1.03 -4.50", "Ir 0.37 -1.31 -4.49", "Ir -0.95 2.67 -2.26", "Ir 3.06 0.19 -2.27", "Ir 1.71 1.04 -4.49", "Ir 1.65 2.66 -2.27", "Ir -2.33 -1.31 -4.47", "Ir 1.80 -2.06 -2.28", "Ir -0.99 -3.65 -4.50", "Ir 0.36 -4.53 -2.28", "O -2.37 1.87 -1.06", "O 3.06 1.83 -1.07"]}, "run_times": ["the ground state of a slab in VASP, in PBEsol and then RPBE and then r²SCAN (71 atoms): 1,725 s on 16 vCPUs (AMD EPYC).", "a core hole of a slab in VASP, in PBEsol and then RPBE and then r²SCAN, 5 runs (71 atoms): 1,566 to 3,383 s each on 16 vCPUs (AMD EPYC, Intel Xeon)."]}